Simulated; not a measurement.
{"formula": "RbCd2Cl5", "space_group": "Cmcm", "property": "effective masses", "method": {"name": "r²SCAN+rVV10 without spin–orbit coupling or phonons, as the bare bands' conductivity masses, averaged over each edge's carriers at 300 K", "program": "The DFT code and BoltzTraP2 26.3.1", "known_error": "In our tests against HSE06 with spin–orbit coupling, r²SCAN's mean masses were 8% off for the electrons of 12 semiconductors and 13% off for the holes of nine, which were mostly too light."}, "notes": ["A carrier's mass is the harmonic mean over directions.", "The distance to the next band is the least at one k-point, among the states within 0.1 eV of the edge.", "Coordinates of k are in the reciprocal axes of the conventional cell.", "The remaining notes are on the crystal's structure and ground state.", "The gap of a halide in r²SCAN+rVV10 is typically 25 to 35% too narrow, by our tests."], "structure": {"cell": {"a": 5.438, "b": 11.889, "c": 13.048}, "sites": [["Rb", "4c", 0, 0.0031, 0.25], ["Cd", "8f", 0, 0.352, 0.0585], ["Cl", "4c", 0, 0.2824, 0.25], ["Cl", "8f", 0, 0.1577, 0.5341], ["Cl", "8f", 0, 0.4446, 0.6219]], "relaxed_in": "r²SCAN+rVV10", "starting_structure": "a calculated one from the Alexandria database"}, "values": {"electron_mass_mₑ": 0.47, "electron_masses_by_direction_mₑ": {"along c": 0.42, "along a": 0.43, "along b": 0.59}, "electron_density_of_states_mass_mₑ": 0.46, "effective_density_of_conduction_states_at_300_K_per_cm3": 7.9e+18, "conduction_bottom_at": "Γ", "distance_to_the_next_conduction_band_eV": 0.55, "hole_mass_mₑ": 1.4, "hole_masses_by_direction_mₑ": {"along c": 0.51, "along b": 7.8, "along a": 36}, "hole_density_of_states_mass_mₑ": 4.1, "effective_density_of_valence_states_at_300_K_per_cm3": 2.1e+20, "valence_top_at": "zone-boundary point k = (0, 1, 0)", "distance_to_the_next_valence_band_eV": 0.24}, "ground_state": {"method": "r²SCAN+rVV10", "program": "dft", "energy_above_hull_meV_per_atom": 31, "magnetic_order": "none"}, "run_times": {"this_property": ["r²SCAN+rVV10 single point with band energies, 6 runs (16 atoms, 24 k-points): from 10 s (bands at 79 k-points) to 38 s (bands at 210 k-points) on 16 vCPUs, summing to 2.0 min.", "r²SCAN+rVV10 single point with band energies (16 atoms, 24 k-points, bands at 1 k-point): 21 s on 4 vCPUs (Intel Xeon).", "BoltzTraP2, band interpolation and Boltzmann transport (16 atoms, 6 bands, 533 irreducible k-points): 12 s on 4 vCPUs (AMD EPYC).", "Together these used 34 vCPU-minutes."]}}